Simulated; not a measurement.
{"formula": "Na2TlPuCl8", "space_group": "P2/m", "property": "orbital make-up of the electronic states", "method": {"name": "r²SCAN+U (U = 1 eV on Pu), with Löwdin's projections of the states", "program": "dft", "known_error": "We haven't tested it with a U on an f shell, and without a U another choice of orbitals often changes a share by 10 to 60% of itself, and typically moves a centre by 0.1 eV, or by 0.3 for an early metal's d and 0.7 for a metal's p."}, "notes": ["The DFT code projects the states on free atoms' orbitals, made orthogonal by Löwdin's method, and our own script averages over energy, so counts and shares are approximate.", "A shell's centre is the mean energy of the middle 80% of its filled states, over all its element's atoms, and its marks are the means around their 10% and 90% points. Its count includes its share of the bonds, so a formally empty shell has one too.", "Energies are from the valence-band top, and states are counted down to −12 eV, or −17 for Tl 6s, Tl 6p, Pu 6d and Cl 3p. A shell may have gaps between its marks, so its centre is a mean and needn't be a level. Weight in a distant band can pull a mark far out, and the centre too.", "The U lowers the filled states of the shell that it acts on and raises the empty ones, so these figures depend on its size.", "In reality the 5f states of Pu are much changed by spin–orbit coupling and by correlation, which are left out, so their figures are only a rough guide.", "The shares of the highest filled and the lowest empty state are means over any states that are degenerate with them. Those within 0.3 eV can differ, since a flatter band nearby can outweigh that state.", "The rest of the states lies in shells that aren't named, such as most elements' outer s, or in no orbital, as between the atoms. Most metals' empty p shells aren't projected on, so their neighbours' counts and shares take in part of that weight.", "The d shell of Pu is wide enough to take in part of the neighbours' states, so its weight in the filled states can be too high.", "These states are calculated without spin–orbit coupling, which would split Tl 6p.", "The remaining notes are on the crystal's structure and ground state.", "The ground state's two gaps alone don't show whether spin–orbit coupling has inverted the bands.", "With spin–orbit coupling a gap in r²SCAN+U is usually too narrow, unless the bands are inverted, so it needn't be nearer the real one than the gap without.", "r²SCAN+U can choose the wrong magnetic order, or give one to a crystal that really has none."], "caution": "The crystal's structure or ground state is in some doubt; see the notes after the results.", "structure": {"cell": {"a": 6.261, "b": 8.349, "c": 6.418, "beta": 92.96}, "sites": [["Na", "2i", 0, 0.249, 0], ["Tl", "1g", 0.5, 0, 0.5], ["Pu", "1h", 0.5, 0.5, 0.5], ["Cl", "2m", 0.2513, 0, 0.1815], ["Cl", "2n", 0.2332, 0.5, 0.163], ["Cl", "4o", 0.2754, 0.2425, 0.6588]], "relaxed_in": "r²SCAN+U (U = 1 eV on Pu)", "starting_structure": "a calculated one from the Alexandria database"}, "values": {"filled_shells": {"Tl 6s": {"electrons_per_atom": 1.0, "centre_eV": -6.9, "lower_mark_eV": -13.0, "upper_mark_eV": -6.3}, "Tl 6p": {"electrons_per_atom": 1.2, "centre_eV": null, "lower_mark_eV": null, "upper_mark_eV": -3.4}, "Pu 6d": {"electrons_per_atom": 1.7, "centre_eV": null, "lower_mark_eV": null, "upper_mark_eV": -2.3}, "Pu 5f": {"electrons_per_atom": 5.2, "centre_eV": -0.5, "lower_mark_eV": -2.1, "upper_mark_eV": 0.0}, "Cl 3p": {"electrons_per_atom": 5.5, "centre_eV": -2.55, "lower_mark_eV": -3.9, "upper_mark_eV": -1.7}}, "shares_within_0.3_eV_of_the_valence_band_top_percent": {"Pu 5f": 91, "Cl 3p": 8, "the rest": 1}, "shares_within_0.3_eV_of_the_conduction_band_bottom_percent": {"Tl 6s": 44, "Cl 3p": 42, "Pu 6d": 5, "Pu 5f": 1, "the rest": 8}, "shares_of_the_highest_filled_state_percent": {"Pu 5f": 99, "Cl 3p": 1}, "shares_of_the_lowest_empty_state_percent": {"Tl 6s": 43, "Cl 3p": 37, "Pu 6d": 6, "the rest": 14}}, "ground_state": {"method": "r²SCAN+U", "program": "dft", "energy_above_hull_meV_per_atom": 30, "magnetic_order": "antiferromagnetic", "kind_of_order_is_decided_in_this_method": false}, "notes_on_the_results": {"notes": ["Part of Tl 6p lies far down, among the s bands, which pull its lower mark down to −15.1 eV, and can pull its centre too, which comes out at −7.75 eV, so neither is given as a value.", "Part of Pu 6d lies far down, among the s bands, which pull its lower mark down to −15.1 eV, and can pull its centre too, which comes out at −5.83 eV, so neither is given as a value.", "The remaining notes are on the crystal's structure and ground state.", "The ground state's moments on plutonium are the spins alone, without the orbital moments that spin–orbit coupling brings. The real moments on plutonium, and their order, may be quite different, or they may vanish.", "The magnetic order is undecided, since the lowest states are too close to rank with confidence.", "The electrons with a U may settle in several states, and this is the lowest that a search found in this cell."]}, "run_times": {"this_property": ["r²SCAN+U single point with density of states (24 atoms, 45 k-points, 324-point k-mesh for the density of states, spin-polarised): 2.6 min on 16 vCPUs (Intel Xeon)."]}}